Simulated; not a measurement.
{"formula": "KCe2I6", "space_group": "P-31m", "property": "a calculation that gave no result", "of": {"calculation": "an absorption spectrum", "settings": {"gap": "HSE06", "wavelength": 589, "thickness": 500}}, "method": {"name": "an absorption spectrum, for the crystal as relaxed in r²SCAN+U (U = 1 eV on Ce)", "program": "dft"}, "notes": ["The remaining notes are on the crystal's structure and ground state.", "In our tests on UO₂, CeO₂ and CeF₃, the gap in r²SCAN+U was about 1 to 3 eV too narrow (against the measured gaps in Chen and Kaltsoyannis, J. Phys. Chem. C 126, 11426, 2022; Lukens et al., Chemical Science, 2023; and Itoh et al., Journal of Luminescence, 2009).", "r²SCAN+U can choose the wrong magnetic order, or give one to a crystal that really has none."], "caution": "The crystal's structure or ground state is in some doubt; see the notes after the results.", "structure": {"cell": {"a": 8.246, "c": 7.63}, "sites": [["K", "1a", 0, 0, 0], ["Ce", "2d", "1/3", "2/3", 0.5], ["I", "6k", 0.3593, 0, 0.2566]], "relaxed_in": "r²SCAN+U (U = 1 eV on Ce)", "starting_structure": "a calculated one from the Alexandria database"}, "ground_state": {"method": "r²SCAN+U", "program": "dft", "energy_above_hull_meV_per_atom": 18, "magnetic_order": "antiferromagnetic"}, "notes_on_the_results": {"notes": ["It was stopped before it finished.", "The remaining notes are on the crystal's structure and ground state.", "An order of the f orbitals strains the crystal by up to 0.5% and shifts atoms by up to 0.06 Å, which is averaged out in the structure that is given.", "The ground state's band edges weren't searched for again with spin–orbit coupling, so its gap with that may be too wide."]}, "run_times": {"this_calculation": ["HSE06 single point with band energies, with its SCF unconverged, 2 runs (36 atoms, 4 k-points, bands at 1 k-point, spin-polarised): 13 to 26 min each on 32 vCPUs (Intel Xeon).", "PBEsol+U single point, 2 runs (36 atoms, 2 k-points, spin-polarised): 90 s to 11 min each on 16 vCPUs (Intel Xeon).", "PBEsol+U search for the lowest filling of the orbitals (36 atoms, 2 k-points, spin-polarised, light settings): 11 min on 16 vCPUs (Intel Xeon).", "HSE06 single point with band energies, 2 runs (36 atoms, 4 k-points, spin-polarised): 3.7 h (bands at 1 k-point) and 15 h (bands at 7 k-points) on 32 vCPUs (Intel Xeon).", "r²SCAN+U single point with independent-particle optics, out of memory (36 atoms, 96 k-points, 384 empty bands, spin-polarised): 32 s on 32 vCPUs (AMD EPYC).", "r²SCAN+U single point with independent-particle optics (36 atoms, 96 k-points, 1 k-point for the optics, 148 empty bands, spin-polarised): 38 min on 32 vCPUs (Intel Xeon).", "Together these used 634 vCPU-hours."]}}